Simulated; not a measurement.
{"formula": "SrZnAsO", "space_group": "P-3m1", "property": "elastic stiffness", "method": {"name": "r²SCAN, from the stresses under strains of about 1% with the atoms relaxed, at 0 K", "program": "dft", "known_error": "In our tests of r²SCAN on semiconductors and insulators without moments, the bulk modulus was typically 6% from the measured one (167 crystals), and the shear modulus 4%, mostly too high (57)."}, "notes": ["The constants are the independent ones, in Voigt's notation, with x along a and y in the plane of a and b.", "The first three moduli are a polycrystal's, as Hill's means of Reuss's and Voigt's bounds, and they give the sound speeds and the Debye temperature. The hydrostatic bulk modulus is a single crystal's, in the limit of zero pressure. The minimum conductivity is Cahill's estimate of what vibrations alone would carry in the same solid fully disordered, at high temperature, and isn't the crystal's.", "An elastically stable crystal can still have unstable vibrations.", "The remaining notes are on the crystal's structure and ground state.", "The gap of an oxide of Zn, Cd, In or tetravalent Sn in r²SCAN is often half the real one."], "values": {"bulk_modulus_GPa": 72.8, "shear_modulus_GPa": 36.6, "young_modulus_GPa": 94.0, "poisson_ratio": 0.28, "elastically_stable": true, "elastic_constants_GPa": {"C11": 130, "C12": 58.0, "C13": 35.5, "C33": 137, "C44": 34.6, "C14": -12.1}, "density_g_per_cm3": 5.16, "hydrostatic_bulk_modulus_GPa": 72.7, "bulk_modulus_bounds_GPa": [72.7, 72.9], "shear_modulus_bounds_GPa": [34.1, 39.0], "universal_anisotropy_index": 0.72, "bulk_over_shear_modulus": 1.99, "young_moduli_along_x_y_z_GPa": [93.1, 93.1, 124], "linear_compressibilities_along_x_y_z_per_TPa": [4.36, 4.36, 5.03], "longitudinal_sound_speed_km_per_s": 4.86, "transverse_sound_speed_km_per_s": 2.66, "mean_sound_speed_km_per_s": 2.97, "debye_temperature_K": 328, "minimum_lattice_thermal_conductivity_W_per_m_K": 0.78}, "structure": {"cell": {"a": 4.259, "c": 10.001}, "sites": [["Sr", "2d", "1/3", "2/3", 0.1316], ["Zn", "2d", "1/3", "2/3", 0.6728], ["As", "2c", 0, 0, 0.3779], ["O", "2d", "1/3", "2/3", 0.8837]], "relaxed_in": "r²SCAN", "starting_structure": "a calculated one from the Alexandria database"}, "ground_state": {"method": "r²SCAN", "program": "dft", "energy_above_hull_meV_per_atom": 23, "magnetic_order": "none"}, "run_times": {"this_property": ["r²SCAN relaxation in a fixed cell for the elastic constants, 4 runs (8 atoms, 1,792 k-points): from 97 s (5 steps) to 2.4 min (6 steps) on 16 vCPUs (AMD EPYC), summing to 7.3 min."]}}